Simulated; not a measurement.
{"formula": "Ni6RhPd", "space_group": "P4/mmm", "property": "electric field gradients and quadrupole couplings", "method": {"name": "r²SCAN", "program": "our DFT code", "known_error": "In our tests on 74 crystals, none a known magnet or with a U, 83 quadrupole couplings lay typically 10% from the measured ones, but small ones can be far off, and in four salts with nearly degenerate d orbitals Fe's Mössbauer splittings were mostly 1.6 to 3 times too large."}, "notes": ["The gradients are for atoms at rest. Vzz is the tensor's principal value of largest size. A coupling is the size of eQVzz/h, for the isotope's tabulated quadrupole moment Q (Stone, IAEA, INDC(NDS)-0833, 2021). A site's number counts its element's sites in the structure's order.", "The gradient at Pd is what is left of large parts that cancel. In our repeats of gradients over 0.3 × 10²¹ V/m² that passed our other checks, our DFT code's and VASP's sizes differed by over a quarter at 3 of 36 sites of Pd and 12 of 55 of Pt.", "The gradients are those of the magnetic state, whose order, uneven filling of the orbitals or slight distortion can give a site a gradient or an asymmetry that the structure's symmetry forbids. Where it makes a site's atoms differ, the largest is given. An NQR line leaves out the hyperfine field of that order, which would split it.", "The remaining notes are on the crystal's structure and ground state.", "r²SCAN can give a metal moments that are too large, or that the real one lacks, and can choose the wrong order."], "caution": "Some of these results are doubtful; see the notes after them.", "values": {"sites": {"Ni1": {"Vzz_1e21_V_per_m2": 1.46, "asymmetry": 0.0, "Vzz_axis": "along c", "isotope": "61Ni", "quadrupole_coupling_size_MHz": 5.71, "highest_NQR_line_MHz": 2.85}, "Ni2": {"Vzz_1e21_V_per_m2": 1.02, "asymmetry": 0.0, "Vzz_axis": "along c", "isotope": "61Ni", "quadrupole_coupling_size_MHz": 3.99, "highest_NQR_line_MHz": 2.0}, "Ni3": {"Vzz_1e21_V_per_m2": 2.21, "asymmetry": 0.14, "Vzz_axis": "at right angles to c", "isotope": "61Ni", "quadrupole_coupling_size_MHz": 8.64, "highest_NQR_line_MHz": 4.34}, "Rh": {"Vzz_1e21_V_per_m2": -0.61, "asymmetry": 0.0}, "Pd": {"Vzz_1e21_V_per_m2": -0.35, "asymmetry": 0.0, "isotope": "105Pd", "quadrupole_coupling_size_MHz": 5.53, "highest_NQR_line_MHz": 1.66}}}, "structure": {"cell": {"a": 3.599, "c": 7.198}, "sites": [["Ni", "1a", 0, 0, 0], ["Ni", "1b", 0, 0, 0.5], ["Ni", "4i", 0, 0.5, 0.2465], ["Rh", "1c", 0.5, 0.5, 0], ["Pd", "1d", 0.5, 0.5, 0.5]], "relaxed_in": "r²SCAN", "starting_structure": "a calculated one from the Alexandria database"}, "ground_state": {"method": "r²SCAN", "program": "our DFT code", "energy_above_hull_meV_per_atom": 22, "magnetic_order": "ferromagnetic"}, "notes_on_the_results": {"notes": ["By Löwdin's projections, Ni1's d orbitals hold 8.74 electrons, and dxy + dx²−y² − (dxz + dyz)/2 − dz² is −0.02, with z along the axis of Vzz; Ni2's d orbitals hold 8.77 electrons, and dxy + dx²−y² − (dxz + dyz)/2 − dz² is −0.02, with z along the axis of Vzz; Ni3's d orbitals hold 8.76 electrons, and dxy + dx²−y² − (dxz + dyz)/2 − dz² is +0.01, with z along the axis of Vzz. These counts move charge from anions to cations, so they compare only between sites with like neighbours, and to about 0.03 electron. A positive imbalance makes Vzz more positive, but uneven p orbitals, which aren't counted, often outweigh it.", "The gradient at Ni1, Ni2 and Ni3 is less sure than the known error says. In our repeats of gradients over 0.3 × 10²¹ V/m² that passed our other checks, our DFT code's and VASP's sizes differed by over a quarter at 17 of 48 sites of Ni and 12 of 44 of Ir, against 4% of all others.", "At Rh and Pd, a coarser mesh of k-points may change the gradient by up to a quarter, or by 0.04 × 10²¹ V/m² where it is small.", "The remaining notes are on the crystal's structure and ground state.", "The ground state leaves out spin–orbit coupling, which is strong on Rh, and can change or remove the moments, and with them the order and any gap."]}, "run_times": {"this_property": ["Our DFT code, r²SCAN single point with electric field gradients, 2 runs (8 atoms, spin-polarised): 64 s (1,944 k-points) and 79 s (4,096 k-points) on 16 vCPUs (AMD EPYC).", "Our DFT code, r²SCAN single point (8 atoms, 968 k-points, spin-polarised): 95 s on 4 vCPUs (AMD EPYC).", "Together these used 44 vCPU-minutes."]}}